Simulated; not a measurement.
{"formula": "La4Ge2Bi", "space_group": "I-42d", "property": "magnetic moments under pressure", "method": {"name": "r²SCAN, from cells of slightly less and more volume with the shape and atoms relaxed, at 0 K", "program": "dft", "known_error": "In our tests of r²SCAN on three strongly magnetic metals, the net moment's fall with pressure was within 12% of the measured one in two of them, but three times too small in YFe₂, and in 29 crystals whose d ln m/d ln V was 1 or more, another meta-GGA found no magnetic order in half, and typically differed by a factor of two in the rest."}, "notes": ["The values leave out spin–orbit coupling."], "caution": "The crystal's structure or ground state is in some doubt; see the notes after the results.", "values": {"log_moment_slope_with_log_volume": 7.32, "hydrostatic_bulk_modulus_GPa": 47.8}, "structure": {"cell": {"a": 9.619, "c": 9.484}, "sites": [["La", "16e", 0.0669, 0.1738, 0.3195], ["Ge", "8d", 0.3684, 0.25, 0.125], ["Bi", "4a", 0, 0, 0]], "relaxed_in": "r²SCAN", "starting_structure": "a calculated one from the Alexandria database"}, "ground_state": {"method": "r²SCAN", "program": "dft", "energy_above_hull_meV_per_atom": 21, "magnetic_order": "ferromagnetic", "kind_of_order_is_decided_in_this_method": false}, "notes_on_the_results": {"notes": ["With 2% less and more volume (steps of 0.02 in ln V), and the shape and atoms relaxed, in the same magnetic order, the pressure changes by +0.99 and −0.92 GPa, which is a bulk modulus of 47.8 GPa. Each 1% of volume changes a by 0.39% and c by 0.22%.", "The integral of the spin density's size, which is 0.12 μB per atom, changes by −17.69% when squeezed and by +11.58% when stretched, so d ln m/d ln V is 7.32. The net moment changes by −0.129 and +0.086 μB per formula unit.", "The remaining notes are on the crystal's structure and ground state.", "The magnetic order is undecided, since the lowest states are too close to rank with confidence. DFT often gives a metal weak moments that the real one lacks, so this one's may not be real."]}, "run_times": {"this_property": ["r²SCAN relaxation in a fixed cell, 5 runs (14 atoms, 6×6×6 k-mesh, spin-polarised): from 50 s (1 step) to 2.5 min (5 steps) on 16 vCPUs (AMD EPYC), summing to 8.4 min."]}}